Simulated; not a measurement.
{"formula": "C18H32N4O4", "space_group": "P-1", "property": "band gap", "method": {"name": "HSE06, without phonons or spin–orbit coupling, but for the values that name the coupling", "program": "dft", "known_error": "In our tests on crystals of molecules or rare-gas atoms, HSE06's gap was 2 to 4.6 eV narrower than our G₀W₀'s and 3.8 narrower than one measured band gap, though 0.3 above one edge of absorption."}, "notes": ["HSE06's band edges were sought on its k-mesh, at points where the ground state's bands lie at or near their edges, and where its own levels pointed to a narrower gap. So a place that symmetry doesn't fix is usually taken from those bands, and is only rough.", "Coordinates of k are in the reciprocal axes of the conventional cell."], "values": {"band_gap_eV": 5.98, "gap_type": "indirect", "valence_top_at": "zone-boundary point k = (0, 0, 0.5)", "conduction_bottom_at": "near k = (0.31, 0.43, 0.34)", "least_direct_gap_eV": 6.07, "least_direct_gap_at": "zone-boundary point k = (0, 0.5, 0.5)", "band_gap_with_spin_orbit_eV": 5.98}, "structure": {"cell": {"a": 5.858, "b": 7.195, "c": 12.085, "alpha": 72.76, "beta": 87.37, "gamma": 87.02}, "sites": [["C", "2i", -0.0096, 0.3439, 0.3256], ["C", "2i", 0.02, 0.7877, 0.0249], ["C", "2i", 0.1569, 0.9205, 0.9249], ["C", "2i", 0.2052, 0.1084, 0.9515], ["C", "2i", 0.2377, 0.301, 0.3643], ["C", "2i", 0.2606, 0.3278, 0.4837], ["C", "2i", 0.3434, 0.2448, 0.8553], ["C", "2i", 0.3164, 0.0938, 0.3667], ["C", "2i", 0.4269, 0.4606, 0.1736], ["H", "2i", 0.0252, 0.6683, 0.7615], ["H", "2i", 0.0142, 0.3467, -0.0054], ["H", "2i", 0.0599, 0.9554, 0.8455], ["H", "2i", 0.0677, 0.5097, 0.6737], ["H", "2i", 0.1221, 0.7604, 0.6156], ["H", "2i", 0.1185, 0.7478, 0.1041], ["H", "2i", 0.1507, 0.2298, 0.5479], ["H", "2i", 0.2117, 0.4771, 0.4825], ["H", "2i", 0.2164, 0.99, 0.4334], ["H", "2i", 0.3039, 0.0745, 0.0307], ["H", "2i", 0.3166, 0.8467, 0.9079], ["H", "2i", 0.2943, 0.0679, 0.2837], ["H", "2i", 0.4049, 0.3865, 0.9749], ["H", "2i", 0.436, 0.2956, 0.5127], ["H", "2i", 0.4592, 0.5475, 0.3138], ["H", "2i", 0.5033, 0.9335, 0.6124], ["O", "2i", 0.3698, 0.2284, 0.7573], ["O", "2i", 0.3467, 0.3546, 0.122], ["N", "2i", 0.3882, 0.4442, 0.2857], ["N", "2i", 0.4324, 0.3911, 0.8892]], "relaxed_in": "r²SCAN+rVV10", "starting_structure": "a measured one from the Crystallography Open Database"}, "ground_state": {"method": "r²SCAN+rVV10", "program": "dft", "energy_above_hull_meV_per_atom": 81, "band_gap_eV": 4.87, "magnetic_order": "none"}, "notes_on_the_results": {"notes": ["Spin–orbit coupling doesn't change the gap in r²SCAN on this structure, and so is taken not to change HSE06's.", "The remaining notes are on the crystal's structure and ground state.", "Its volume ends 9% smaller than in the measured structure from which it began. The calculation leaves out thermal and zero-point expansion."]}, "run_times": {"this_property": ["HSE06 single point with band energies (58 atoms, 18 k-points, bands at 9 k-points): 31 s on 16 vCPUs (AMD EPYC).", "r²SCAN single point, 2 runs (58 atoms): 7 s (24 k-points) and 18 s (96 k-points) on 16 vCPUs (AMD EPYC).", "r²SCAN single point with band energies, 2 runs (58 atoms, 24 k-points): 14 s (bands at 53 k-points) and 25 s (bands at 105 k-points) on 16 vCPUs.", "r²SCAN+SOC single point with band energies (58 atoms, 24 k-points, with a search for the band edges over many further k-points): 21 s on 16 vCPUs (AMD EPYC).", "Together these used 31 vCPU-minutes.", "Of these, the runs added for a study of the band edges with spin–orbit coupling (methods run: r²SCAN, r²SCAN+SOC) used 23 vCPU-minutes.", "A calculation may also rest on runs that weren't added for it."]}}